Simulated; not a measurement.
{"material": "amorphous Ta₅₆Sc₄₄ oxide", "nominal_atomic_percent": {"O": 67.32, "Sc": 14.38, "Ta": 18.3}, "how_its_cells_were_made": "The learned potential PET-MAD-S 1.6 cooled 6 melts of about 98 atoms (starting temperature 4100 to 4400 K) at 90 to 96 K/ps, with its pressure corrected to DFT's, to 45% of their starting temperature, and then to 300 K in a few ps. VASP, in r²SCAN+rVV10 without spin, then relaxed each glass's atoms and volume at 0 K. Springs kept the hot anions from pairing. So fast a quench leaves more disorder than a real glass has, and the composition may really crystallise or unmix.", "cell": "Number 2 of 6. One cell's values scatter about the glass's.", "atoms_in_the_cell": {"O": 66, "Sc": 14, "Ta": 18}, "structure": {"method": "A learned potential's quench, last relaxed in r²SCAN+rVV10 by our DFT code.", "cubic_cell_side_angstrom": 10.705, "positions_angstrom": {"O": [[6.73, 1.47, 0.83], [9.81, 6.87, 8.62], [6.34, 0.12, 6.26], [2.12, 2.24, 8.66], [10.29, 2.2, 9.6], [4.49, 5.93, 0.33], [8.92, 5.44, 6.03], [6.14, 10.26, 9.47], [4.94, 3.76, 1.98], [6.37, 10.31, 2.48], [1.95, 3.72, 6.29], [1.62, 5.63, 7.97], [5.73, 1.61, 4.2], [2.17, 8.36, 4.14], [0.27, 9.8, 4.62], [9.32, 1.91, 1.39], [0.82, 5.87, 5.36], [3.94, 3.6, 4.6], [3.86, 0.71, 5.8], [7.22, 3.17, 2.78], [6.06, 6.73, 6.26], [2.36, 4.35, 9.95], [3.31, 10.65, 3.32], [1.75, 9.34, 6.86], [5.15, 3.38, 10.23], [10.2, 9.45, 9.92], [1.79, 9.26, 1.41], [2.15, 6.67, 0.52], [1.46, 7.89, 9.18], [3.91, 0.32, 0.55], [9.54, 10.44, 7.01], [3.55, 6.17, 5.37], [4.13, 7.79, 8.93], [8.8, 10.16, 1.42], [8.54, 10.64, 4.25], [6.07, 5.58, 3.93], [9.03, 7.47, 4.01], [6.62, 3.43, 5.55], [1.16, 1.04, 5.61], [7.59, 7.38, 2.04], [9.26, 2.39, 6.55], [6.62, 8.53, 4.53], [8.47, 0.78, 9.3], [9.65, 6.48, 0.5], [6.93, 7.23, 10.11], [4.68, 7.41, 2.84], [0.95, 0.73, 0.19], [9.69, 4.36, 8.29], [7.76, 3.55, 9.84], [0.89, 1.21, 2.7], [7.23, 5.19, 0.97], [2.69, 5.5, 2.87], [10.14, 7.7, 6.42], [9.46, 2.19, 4.07], [7.01, 5.51, 8.3], [9.43, 4.62, 3.12], [0.27, 7.19, 2.48], [1.21, 3.59, 3.72], [2.64, 2.39, 1.08], [4.14, 5.25, 8.33], [7.5, 8.44, 7.54], [4.19, 8.94, 5.35], [6.9, 2.19, 7.77], [4.42, 2.93, 7.35], [5.28, 8.66, 0.77], [0.44, 3.79, 0.98]], "Sc": [[0.06, 8.88, 7.98], [0.32, 7.76, 4.55], [7.95, 7.4, 5.87], [5.3, 10.28, 4.3], [3.21, 4.52, 1.17], [7.86, 1.21, 2.71], [8.55, 3.76, 5.05], [2.67, 7.55, 2.4], [7.95, 9.08, 3.1], [7.42, 10.35, 7.89], [5.87, 3.94, 8.46], [8.4, 5.68, 9.72], [0.5, 7.9, 0.28], [5.97, 7.25, 8.25]], "Ta": [[6.51, 3.39, 0.77], [5.45, 1.76, 6.13], [2.34, 0.34, 1.76], [8.78, 2.59, 8.42], [10.63, 2.88, 2.6], [2.3, 10.1, 5.31], [4.97, 7.26, 4.79], [1.36, 2.64, 10.37], [10.47, 5.83, 7.2], [5.97, 6.93, 0.99], [9.69, 0.41, 0.04], [2.86, 6.57, 9.4], [9.25, 6.33, 2.34], [5.66, 10.5, 0.51], [2.8, 3.85, 7.91], [2.33, 4.81, 4.69], [5.63, 3.8, 3.82], [10.03, 0.63, 5.4]]}}, "density": {"method": "The volume that VASP's r²SCAN+rVV10 gave after the learned potential's quench.", "known_error": "It was 4% from the measured density (root mean square) in 45 oxide glasses and dense films.", "g_per_cm3": 6.69}, "thermal_conductivity": {"method": "Calculated by the harmonic theory of Allen and Feldman, in r²SCAN+rVV10 without spin, by our plane-wave PAW DFT code. That relaxed the cell's atoms again at its volume, to 0.003 eV/Å, and found its force constants by perturbation theory, at 500 eV and Γ. They were interpolated to 4×4×4 wavevectors, with the long-ranged forces of the Born charges. A mode's diffusivity sums its couplings to the others by the heat flux, and we gave that sum's delta function a Gaussian's standard deviation of 1.2 meV, which is four spacings of the lower half of the modes. The modes have Bose–Einstein statistics, and the structure is frozen at every temperature. Anharmonicity, the long free paths of sound waves, any electrons' heat and a film's interfaces are left out.", "known_error": "It usually reads low, and it failed its check on films. For about 55 bulk oxide glasses at room temperature, it gave a median 0.8 of the measured value, and 0.65 to 1.1 for eight in ten. About a quarter of those were measured as diffusivities, which we multiplied by our own heat capacities. For 19 oxide and nitride films the median was 0.8 too, but that range was 0.5 to 1.6, and it predicted the changes between one laboratory's films no better than assuming none. In–Zn and In–Ga–Zn oxides read 0.45 to 0.75, and no oxide of Hf or Zr could be checked. Other temperatures are nearly unchecked, and the cold values can be much lower still, as Si₃N₄'s was at 100 K.", "at_300_k_w_per_m_k": 0.875, "along_x_y_and_z_at_300_k_w_per_m_k": [0.85, 0.861, 0.916], "by_temperature_w_per_m_k": {"100 K": 0.413, "150 K": 0.588, "200 K": 0.717, "250 K": 0.809, "300 K": 0.875, "400 K": 0.959, "500 K": 1.01, "600 K": 1.03}}, "dielectric_response": {"method": "Perturbation theory in r²SCAN+rVV10 by our DFT code, on a shifted 2×2×2 mesh, with the ions' part from the harmonic modes at Γ. One soft mode can dominate that part in a cell.", "known_error": "These weren't themselves checked against measurements. In 356 oxide cells both constants were a median 2% above those of a method in VASP, whose static constant erred by about 25% against measured oxides. That one was 1.6 to 1.8 times too high for five of nine films with much La or Zr, and only 0.4 to 0.6 of the four highest measured constants, those of Nb₂O₅, SrTa₂O₆, LaLuO₃ and a bismuth borate.", "electronic_dielectric_constant": 4.5, "static_dielectric_constant": 21.4, "mean_born_charges_e": {"O": -2.51, "Sc": 3.95, "Ta": 6.13}}, "run_times": ["r²SCAN+rVV10 relaxation, perturbation theory with a field and Allen–Feldman sums in our DFT code (98 atoms): 478 s on 16 vCPUs (AMD EPYC)."]}